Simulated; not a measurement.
{"formula": "Eu2FeSbO6", "space_group": "C2/m", "property": "electric field gradients and quadrupole couplings", "method": {"name": "r²SCAN+U (U = 2.5 eV on Fe)", "program": "dft", "known_error": "In our tests on 74 crystals, none a known magnet or with a U, 83 quadrupole couplings lay typically 10% from the measured ones, but small ones can be far off, and in four salts with nearly degenerate d orbitals Fe's Mössbauer splittings were mostly 1.6 to 3 times too large."}, "notes": ["The gradients are for atoms at rest. Vzz is the tensor's principal value of largest size. A coupling is the size of eQVzz/h, for the isotope's tabulated quadrupole moment Q (Stone, IAEA, INDC(NDS)-0833, 2021). A site's number counts its element's sites in the structure's order.", "Spin–orbit coupling is left out, which can move the gradients at and beside Eu and Sb. In our tests it moved some heavy elements' by next to nothing, and Bi's in Bi₂Se₃ by over half.", "The gradients are those of the magnetic state, whose order, uneven filling of the orbitals or slight distortion can give a site a gradient or an asymmetry that the structure's symmetry forbids. Where it makes a site's atoms differ, the largest is given. An NQR line leaves out the hyperfine field of that order, which would split it.", "The remaining notes are on the crystal's structure and ground state.", "r²SCAN can make the volume of a compound of divalent Eu 5% too small. It also binds trivalent Eu too weakly, by about 0.6 eV for each Eu atom beyond its usual error, in our test against measurement.", "r²SCAN+U can choose the wrong magnetic order, or give one to a crystal that really has none.", "With a U, an order of the d orbitals can distort a crystal far more than it really does."], "caution": "Some of these results are doubtful; see the notes after them.", "values": {"sites": {"Eu": {"Vzz_1e21_V_per_m2": null}, "Fe": {"Vzz_1e21_V_per_m2": 16.6, "asymmetry": 0.0}, "Sb": {"Vzz_1e21_V_per_m2": 2.28, "asymmetry": 0.82, "Vzz_axis": "towards a neighbouring O", "isotope": "121Sb", "quadrupole_coupling_size_MHz": 29.9, "highest_NQR_line_MHz": 8.16}, "O1": {"Vzz_1e21_V_per_m2": 7.72, "asymmetry": 0.17, "isotope": "17O", "quadrupole_coupling_size_MHz": 4.78, "highest_NQR_line_MHz": 1.43}, "O2": {"Vzz_1e21_V_per_m2": 7.4, "asymmetry": 0.05, "isotope": "17O", "quadrupole_coupling_size_MHz": 4.58, "highest_NQR_line_MHz": 1.37}}}, "structure": {"cell": {"a": 9.638, "b": 5.621, "c": 5.728, "beta": 125.47}, "sites": [["Eu", "4i", 0.2497, 0, 0.7361], ["Fe", "2a", 0, 0, 0], ["Sb", "2d", 0, 0.5, 0.5], ["O", "4i", 0.2566, 0, 0.1628], ["O", "8j", 0.0545, 0.2553, 0.3175]], "relaxed_in": "r²SCAN+U (U = 2.5 eV on Fe)", "starting_structure": "a calculated one from the Alexandria database"}, "ground_state": {"method": "r²SCAN+U", "program": "dft", "energy_above_hull_meV_per_atom": 24, "magnetic_order": "ferrimagnetic", "kind_of_order_is_decided_in_this_method": false}, "notes_on_the_results": {"notes": ["In 10²¹ V/m², Vzz comes out as −13.7 (asymmetry 0.63) at Eu. That isn't given as a value, since the f shell isn't half full, and this calculation can't be relied on for which of its orbitals are filled.", "By Löwdin's projections, Sb's p orbital along the axis of Vzz holds 0.60 electrons, and the two across it 0.60 each on average. These counts move charge from anions to cations, so they compare only between sites with like neighbours, and to about 0.03 electron. In our tests an imbalance of under 0.2 electron followed the gradient poorly.", "At Fe, O1 and O2, a coarser mesh of k-points may change the gradient by up to a quarter, or by 0.04 × 10²¹ V/m² where it is small.", "Where the asymmetry is near 1, Vzz's sign and axis say little.", "The remaining notes are on the crystal's structure and ground state.", "The crystal's relaxation began in space group Fm-3m with 10 atoms in the primitive cell, and didn't keep that symmetry.", "The crystal lies 24 meV per atom above another structure of this formula, one built by analogy in space group P2_1/c.", "Its Eu has a moment of about 6 μB, which marks it as trivalent, or nearly so. The real trivalent ion has no moment in its ground state, since its orbital moment, which is left out here, cancels its spin. r²SCAN+U also puts its one empty majority-spin 4f level at or just above the Fermi level, which closes any real gap or makes it far too narrow.", "The magnetic order is undecided, since the lowest states are too close to rank with confidence.", "The electrons with a U may settle in several states, and this is the lowest that a search found in this cell.", "r²SCAN puts europium's filled 4f states too high, which often closes a gap, and then makes its magnetic order unreliable. In that functional the crystal's electrons nearly fill whole bands, so the real one may well be a semiconductor."]}, "run_times": {"this_property": ["r²SCAN+U single point with electric field gradients, 2 runs (20 atoms, spin-polarised): 1.7 min (375 k-points) and 7.2 min (768 k-points) on 16 vCPUs.", "r²SCAN+U single point (20 atoms, 500 k-points, spin-polarised): 6.3 min on 16 vCPUs (Intel Xeon).", "Together these used 4.0 vCPU-hours."]}}